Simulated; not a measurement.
{"formula": "La3VN5", "space_group": "I4/mcm", "property": "band gap", "method": {"name": "HSE06, without phonons or spin–orbit coupling", "program": "dft", "known_error": "In our tests HSE06 and r²SCAN disagreed on which magnets are half-metals, as on Co₂MnSi and Co₂FeSi, and we have no test of one spin's gap against measurement."}, "notes": ["HSE06 exaggerates a metal's splitting of the spins, and can make a half-metal of one that really has no such gap, or no moments.", "The calculation keeps the crystal's symmetry, so it could miss a gap that needs orbitals or charges to order, or atoms to pair.", "The remaining notes are on the crystal's structure and ground state.", "r²SCAN can give a metal moments that are too large, or that the real one lacks, and can choose the wrong order."], "values": {"band_gap_eV": 0.0, "gap_of_one_spin_eV": 2.32, "sizes_of_the_largest_moments_within_atomic_spheres_μB": {"N": 0.64}}, "structure": {"cell": {"a": 6.893, "c": 11.396}, "sites": [["La", "4a", 0, 0, 0.25], ["La", "8h", 0.1745, 0.6745, 0], ["V", "4b", 0, 0.5, 0.25], ["N", "4c", 0, 0, 0], ["N", "16l", 0.1442, 0.6442, 0.3477]], "relaxed_in": "r²SCAN", "starting_structure": "a calculated one from the Alexandria database"}, "ground_state": {"method": "r²SCAN", "program": "dft", "energy_above_hull_meV_per_atom": 20, "band_gap_eV": 0.0, "magnetic_order": "ferromagnetic"}, "notes_on_the_results": {"notes": ["It is a half-metal in HSE06: the majority spin has a gap of 2.32 eV, with the Fermi level about 0.1 eV above the gap's lower edge.", "In r²SCAN it isn't a half-metal."]}, "run_times": {"this_property": ["HSE06 single point with band energies (18 atoms, 75 k-points, bands at 10 k-points, spin-polarised): 76 s on 16 vCPUs (AMD EPYC).", "PBEsol+U single point (18 atoms, 16 k-points, spin-polarised): 17 s on 4 vCPUs (AMD EPYC).", "HSE06 single point (18 atoms, 75 k-points, spin-polarised): 58 s on 16 vCPUs (AMD EPYC).", "Together these used 37 vCPU-minutes."]}}